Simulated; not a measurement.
{"series": "O between two crystals of MoSi2(110)", "what_changes": "its amount", "about": "These values are gathered from the members' own records, and the series may have further members that aren't given here. A pair of members is compared in the methods that have both. The methods disagree on it if two put it in opposite orders, each by more than any stated margin, and it's otherwise too close to tell if one is within that margin. Signs are counted likewise. A percentage is null where the mean size is within the margin. Agreement between methods doesn't show that they're right.", "quantities": [{"quantity": "the specific resistance at 300 K, in fΩ m²", "methods_and_checks": ["Landauer transmission at zero bias between perfect leads, by plane-wave DFT, with every method on one structure. The value is 1/G − (1/G₁ + 1/G₂)/2, where G₁ and G₂ are the ballistic conductances of the two leads alone. A join with foreign atoms is in the lowest form that was found with the conductors' faces free to rearrange, and not as a process would leave it. Leads of one conductor are aligned or twinned, so their clean join has no ordinary grain boundary and little or no resistance, whereas two conductors' has its own. Its values can differ twofold between nearly tied forms, or between repeats. This method missed its lab check. On sharp joins of 27 pairs of elemental metals, the main method differed from the resistances measured in cold, mostly sputtered multilayers by a factor of 1.8 on average, with 16 too high, and several off by over threefold. A magnet counted by a quarter of the sum of its two spins' resistances. Without the 4 pairs that mix most in those samples the mean factor was 1.6. Where two pairs' measurements differ by over 75%, it ordered them rightly 83% of the time. Through a layer of h-BN it was many orders of magnitude under the one measurement, whose transferred sheet may not have been in clean contact. We found no usable measurement for a conducting liner, a residue or a compound's join."], "members": [{"member": "about 3 O atoms per nm²", "note": "It has 2.8 per nm². From the bottom up, the repeat's layers of atoms around the O are 8 Si + 4 Mo / 8 Si + 4 Mo / 1 O / 1 O / 8 Si + 4 Mo / 8 Si + 4 Mo, with 2.3, 1.2, 0.5, 0.6 and 2.3 Å between their mean heights. The plane there that the fewest bonds between the leads' atoms cross has 80% as many as in the lower crystal, counting a bond as fading from 2.68 to 3.0 Å. In r²SCAN, PBEsol and LAK: a crystal has few channels. Other forms, in r²SCAN: 17.5 (0.14 J/m² higher).", "r²SCAN": 2.56, "PBEsol": 2.57, "LAK": 3.1}, {"member": "about 7.5 O atoms per nm²", "note": "It has 7.1 per nm². From the bottom up, the repeat's layers of atoms around the O are 8 Si + 4 Mo / 8 Si + 4 Mo / 1 O / 7 Si + 4 O + 3 Mo (over 1.6 Å) / 7 Si + 4 Mo / 8 Si + 4 Mo, with 2.3, 1.2, 1.3, 2.2 and 2.2 Å between their mean heights. The plane there that the fewest bonds between the leads' atoms cross has 56% as many as in the lower crystal, counting a bond as fading from 2.68 to 3.0 Å. In r²SCAN, PBEsol and LAK: a crystal has few channels. Other forms, in r²SCAN: 20.2 (0.02 J/m² higher).", "r²SCAN": 16.6, "PBEsol": 14.4, "LAK": 20.0}, {"member": "about 15 O atoms per nm²", "note": "It has 15.5 per nm². The given form has 9 more of the conductor's atoms than two perfect faces. That takes diffusion, so a real interface needn't reach it. From the bottom up, the repeat's layers of atoms around the O are 7 Si + 4 Mo / 1 Mo / 11 O + 8 Si + 1 Mo (over 1.9 Å) / 1 Mo / 7 Si + 4 Mo, with 0.9, 2.4, 2.5 and 0.6 Å between their mean heights. The plane there that the fewest bonds between the leads' atoms cross has 8% as many as in the lower crystal, counting a bond as fading from 2.68 to 3.0 Å. r²SCAN's resistance is with spin, and with moments of up to 0.9 μB at or near the join. Without spin the same structure has 113 fΩ m² (82% less). PBEsol and LDA kept moments too, so the value without spin needn't be the truer one. In r²SCAN, PBEsol and LDA: a crystal has few channels. The largest moment between the leads is 0.9 μB in r²SCAN, 0.8 μB in PBEsol and 0.7 μB in LDA. Other forms, in r²SCAN: 616 (0.00 J/m² higher) and 197 (0.05 J/m² higher, and with no moments).", "r²SCAN": 615.0, "PBEsol": 337.0, "LDA": 250.0}, {"member": "about 28 O atoms per nm²", "note": "It has 28.2 per nm². From the bottom up, the repeat's layers of atoms around the O are 8 Si + 4 Mo / 6 Si + 4 Mo / 1 Mo / 1 O / 8 O + 3 Si (over 1.7 Å) / 11 O + 7 Si (over 2.5 Å) / 2 Mo / 6 Si + 4 Mo, with 2.2, 0.6, 0.7, 1.9, 2.6, 3.1 and 0.6 Å between their mean heights. One plane there is crossed by no bond of under 2.68 Å between the leads' atoms. In r²SCAN, PBEsol and LAK: a crystal has few channels. In r²SCAN, PBEsol and LAK: under 1% of the channels pass, so this is tunnelling, for which the method gives only trends and orders of magnitude. Other forms, in r²SCAN: 5.46e+03 (0.02 J/m² higher, and with moments of up to 0.4 μB) and 4.36e+03 (0.07 J/m² higher, and with moments of up to 0.9 μB).", "r²SCAN": 11300.0, "PBEsol": 6320.0, "LAK": 9690.0}], "agreement": {"margin": 0.02, "all methods": {"on_each_member's_sign": {"agree": 4, "disagree": 0}, "on_each_pair's_order": {"agree": 6, "disagree": 0}}, "PBEsol against r²SCAN": {"on_each_member's_sign": {"agree": 4, "disagree": 0}, "on_each_pair's_order": {"agree": 6, "disagree": 0}, "mean_difference": -1320.0, "mean_absolute_difference_as_percent_of_the_mean_size": 44.1, "mean_absolute_difference_in_changes_between_members_as_percent_of_their_mean_size": 44.1}, "LAK against r²SCAN": {"on_each_member's_sign": {"agree": 3, "disagree": 0}, "on_each_pair's_order": {"agree": 3, "disagree": 0}, "mean_difference": -535.0, "mean_absolute_difference_as_percent_of_the_mean_size": 14.3, "mean_absolute_difference_in_changes_between_members_as_percent_of_their_mean_size": 14.3}}}, {"quantity": "the least work of separation that was found, with the foreign atoms free to take either face, in J/m²", "methods_and_checks": ["Plane-wave DFT, at 0 K, with the other methods as single points. A join with foreign atoms is in the lowest form that was found with the conductors' faces free to rearrange, and not as a process would leave it. Leads of one conductor are aligned or twinned, so their clean join has no ordinary grain boundary and little or no resistance, whereas two conductors' has its own. Its values can differ twofold between nearly tied forms, or between repeats. The work of separation is the least that was found for a cut at the join, with the foreign atoms free to take any place on either face, so a fast crack may need more. The leads' atoms only relax after each such move, though that can rebuild a face. None comes from or goes to the bulk on parting, so the faces keep any vacancies of the join. Works of adhesion missed our lab check, on 12 similar pairs, nearly all with Cu. Clean cells at 0 K differed from the measurements, most of which were made hot, by 99% of their size on average (10 too high)."], "members": [{"member": "about 3 O atoms per nm²", "note": "It has 2.8 per nm². From the bottom up, the repeat's layers of atoms around the O are 8 Si + 4 Mo / 8 Si + 4 Mo / 1 O / 1 O / 8 Si + 4 Mo / 8 Si + 4 Mo, with 2.3, 1.2, 0.5, 0.6 and 2.3 Å between their mean heights. The plane there that the fewest bonds between the leads' atoms cross has 80% as many as in the lower crystal, counting a bond as fading from 2.68 to 3.0 Å.", "r²SCAN": 2.78, "PBEsol": 3.14, "RPBE": 2.3}, {"member": "about 7.5 O atoms per nm²", "note": "It has 7.1 per nm². From the bottom up, the repeat's layers of atoms around the O are 8 Si + 4 Mo / 8 Si + 4 Mo / 1 O / 7 Si + 4 O + 3 Mo (over 1.6 Å) / 7 Si + 4 Mo / 8 Si + 4 Mo, with 2.3, 1.2, 1.3, 2.2 and 2.2 Å between their mean heights. The plane there that the fewest bonds between the leads' atoms cross has 56% as many as in the lower crystal, counting a bond as fading from 2.68 to 3.0 Å.", "r²SCAN": 2.17, "PBEsol": 2.54, "RPBE": 1.65}, {"member": "about 15 O atoms per nm²", "note": "It has 15.5 per nm². The given form has 9 more of the conductor's atoms than two perfect faces. That takes diffusion, so a real interface needn't reach it. From the bottom up, the repeat's layers of atoms around the O are 7 Si + 4 Mo / 1 Mo / 11 O + 8 Si + 1 Mo (over 1.9 Å) / 1 Mo / 7 Si + 4 Mo, with 0.9, 2.4, 2.5 and 0.6 Å between their mean heights. The plane there that the fewest bonds between the leads' atoms cross has 8% as many as in the lower crystal, counting a bond as fading from 2.68 to 3.0 Å. On parting, 3 Si of the leads moved by over 1 Å (up to 1.9), and the work includes whatever that rebuilding gains.", "r²SCAN": 1.75, "PBEsol": 1.75, "RPBE": 1.12}, {"member": "about 28 O atoms per nm²", "note": "It has 28.2 per nm². From the bottom up, the repeat's layers of atoms around the O are 8 Si + 4 Mo / 6 Si + 4 Mo / 1 Mo / 1 O / 8 O + 3 Si (over 1.7 Å) / 11 O + 7 Si (over 2.5 Å) / 2 Mo / 6 Si + 4 Mo, with 2.2, 0.6, 0.7, 1.9, 2.6, 3.1 and 0.6 Å between their mean heights. One plane there is crossed by no bond of under 2.68 Å between the leads' atoms. On parting, 3 Si of the leads moved by over 1 Å (up to 1.5), and the work includes whatever that rebuilding gains.", "r²SCAN": 0.96, "PBEsol": 0.99, "RPBE": 0.73}], "agreement": {"margin": 0.05, "all methods": {"on_each_member's_sign": {"agree": 4, "disagree": 0}, "on_each_pair's_order": {"agree": 6, "disagree": 0}}, "PBEsol against r²SCAN": {"on_each_member's_sign": {"agree": 4, "disagree": 0}, "on_each_pair's_order": {"agree": 6, "disagree": 0}, "mean_difference": 0.19, "mean_absolute_difference_as_percent_of_the_mean_size": 9.9, "mean_absolute_difference_in_changes_between_members_as_percent_of_their_mean_size": 24.5}, "RPBE against r²SCAN": {"on_each_member's_sign": {"agree": 4, "disagree": 0}, "on_each_pair's_order": {"agree": 6, "disagree": 0}, "mean_difference": -0.465, "mean_absolute_difference_as_percent_of_the_mean_size": 24.3, "mean_absolute_difference_in_changes_between_members_as_percent_of_their_mean_size": 21.1}}}]}